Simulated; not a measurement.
{"formula": "CsNaYCl5", "space_group": "C2/c", "property": "band gap", "method": {"name": "HSE06, without phonons or spin–orbit coupling, but for the values that name the coupling", "program": "dft"}, "notes": ["HSE06's band edges were sought on its k-mesh, at points where the ground state's bands lie at or near their edges, and where its own levels pointed to a narrower gap. So a place that symmetry doesn't fix is usually taken from those bands, and is only rough.", "Coordinates of k are in the reciprocal axes of the conventional cell."], "structure": {"cell": {"a": 8.507, "b": 12.721, "c": 9.925, "beta": 105.73}, "sites": [["Cs", "4e", 0, 0.3443, 0.25], ["Na", "4e", 0, 0.6743, 0.25], ["Y", "4a", 0, 0, 0], ["Cl", "4e", 0, 0.0722, 0.25], ["Cl", "8f", 0.0955, 0.19, 0.5867], ["Cl", "8f", 0.1926, 0.4421, 0.9564]], "relaxed_in": "r²SCAN+rVV10", "starting_structure": "a calculated one from the Alexandria database"}, "values": {"band_gap_eV": 6.22, "gap_type": "indirect", "valence_top_at": "zone-boundary point k = (0.5, 0.5, −0.5)", "conduction_bottom_at": "Γ", "least_direct_gap_eV": 6.28, "least_direct_gap_at": "near k = (0, 0.16, 0)", "band_gap_with_spin_orbit_eV": 6.22}, "ground_state": {"method": "r²SCAN+rVV10", "program": "dft", "energy_above_hull_meV_per_atom": 69, "band_gap_eV": 5.29, "magnetic_order": "none"}, "notes_on_the_results": {"notes": ["Spin–orbit coupling doesn't change the gap in r²SCAN on this structure, and so is taken not to change HSE06's."], "on_the_method": {"known_error": "In our tests on 19 halides to which it gave over 6 eV, HSE06 was 2 eV narrower than the measured gap on average."}}, "run_times": {"this_property": ["HSE06 single point with band energies (16 atoms, 12 k-points, bands at 5 k-points): 22 s on 16 vCPUs (Intel Xeon).", "r²SCAN single point (16 atoms, 18 k-points): 13 s on 4 vCPUs (Intel Xeon).", "r²SCAN single point (16 atoms, 84 k-points): 9 s on 16 vCPUs (Intel Xeon).", "r²SCAN single point with band energies, 3 runs (16 atoms, 18 k-points): from 8 s (bands at 34 k-points) to 16 s (bands at 56 k-points) on 16 vCPUs (Intel Xeon), summing to 34 s.", "r²SCAN+SOC single point with band energies (16 atoms, 18 k-points, with a search for the band edges over many further k-points): 23 s on 16 vCPUs (Intel Xeon).", "Together these used 24 vCPU-minutes.", "Of these, the runs added for a study of the band edges with spin–orbit coupling (methods run: r²SCAN, r²SCAN+SOC) used 18 vCPU-minutes.", "A calculation may also rest on runs that weren't added for it."]}}